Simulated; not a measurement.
{"formula": "BaAu3Ge", "space_group": "P4/nmm", "property": "electric field gradients and quadrupole couplings", "method": {"name": "r²SCAN", "program": "dft", "known_error": "These runs use's own PAW data, which differ from the ground state's."}, "notes": ["The gradients are for atoms at rest. Vzz is the tensor's principal value of largest size. A coupling is the size of eQVzz/h, for the isotope's tabulated quadrupole moment Q (Stone, IAEA, INDC(NDS)-0833, 2021). A site's number counts its element's sites in the structure's order.", "Spin–orbit coupling is left out, which can move the gradients at and beside Au. In our tests it moved some heavy elements' by next to nothing, and Bi's in Bi₂Se₃ by over half."], "caution": "Some of these results are doubtful; see the notes after them.", "structure": {"origin_choice": 2, "cell": {"a": 6.538, "c": 5.498}, "sites": [["Ba", "2a", 0.75, 0.25, 0], ["Au", "2c", 0.25, 0.25, 0.1764], ["Au", "4e", 0, 0, 0.5], ["Ge", "2c", 0.25, 0.25, 0.7145]], "relaxed_in": "r²SCAN", "starting_structure": "a calculated one from the Materials Cloud three-dimensional crystals database, as copied in the data set Massive Atomic Diversity"}, "values": {"sites": {"Ba": {"Vzz_1e21_V_per_m2": null}, "Au1": {"Vzz_1e21_V_per_m2": -20.5, "asymmetry": 0.0, "Vzz_axis": "along c (towards a neighbouring Ge)", "isotope": "197Au", "quadrupole_coupling_size_MHz": 271, "highest_NQR_line_MHz": 136}, "Au2": {"Vzz_1e21_V_per_m2": -25.8, "asymmetry": 0.35, "Vzz_axis": "towards a neighbouring Ge", "isotope": "197Au", "quadrupole_coupling_size_MHz": 342, "highest_NQR_line_MHz": 174}, "Ge": {"Vzz_1e21_V_per_m2": 4.26, "asymmetry": 0.0, "isotope": "73Ge", "quadrupole_coupling_size_MHz": 20.2, "highest_NQR_line_MHz": 3.36}}}, "ground_state": {"method": "r²SCAN", "program": "dft", "energy_above_hull_meV_per_atom": 0, "magnetic_order": "none"}, "notes_on_the_results": {"notes": ["In 10²¹ V/m², Vzz comes out as +0.26 (asymmetry 0.00) at Ba. That isn't given as a value, since it changes much with the k-points.", "By Löwdin's projections in the DFT code, Au1's d orbitals hold 9.68 electrons, and dxy + dx²−y² − (dxz + dyz)/2 − dz² is +0.06, with z along the axis of Vzz; Au2's d orbitals hold 9.69 electrons, and dxy + dx²−y² − (dxz + dyz)/2 − dz² is +0.11, with z along the axis of Vzz. These counts move charge from anions to cations, so they compare only between sites with like neighbours, and to about 0.03 electron. A positive imbalance makes Vzz more positive, but uneven p orbitals, which aren't counted, often outweigh it.", "The gradient at Au1 and Au2 is less sure than the known error says. Those of linear gold(I) were 11 to 38% too small, and those of square-planar gold(III) up to 1.9 mm/s off, most of all where the measured one is near zero.", "At Ge, a coarser mesh of k-points may change the gradient by up to a quarter, or by 0.04 × 10²¹ V/m² where it is small."]}, "run_times": {"this_property": ["r²SCAN single point with electric field gradients (10 atoms, 1,620 k-points): 2.1 min on 4 vCPUs (Intel Xeon).", "r²SCAN single point with electric field gradients on a coarser k-mesh as a check (10 atoms, 784 k-points): 55 s on 4 vCPUs (Intel Xeon).", "r²SCAN single point (10 atoms, 384 k-points): 35 s on 4 vCPUs (AMD EPYC).", "Together these used 15 vCPU-minutes."]}}